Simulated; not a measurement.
{"formula": "Ti3Mo2Co", "space_group": "P4/mmm", "property": "magnetic moments under pressure", "method": {"name": "r²SCAN, from cells of slightly less and more volume with the shape and atoms relaxed, at 0 K", "program": "dft", "known_error": "In our tests of r²SCAN on three strongly magnetic metals, the net moment's fall with pressure was within 12% of the measured one in two of them, but three times too small in YFe₂, and in 29 crystals whose d ln m/d ln V was 1 or more, another meta-GGA found no magnetic order in half, and typically differed by a factor of two in the rest."}, "notes": ["The remaining notes are on the crystal's structure and ground state.", "r²SCAN puts the magnetic metals Cr, Fe and Co too low in energy beside many of their compounds, so one that has been made can seem unstable, most of all where that element is among its competing phases.", "r²SCAN can give a metal moments that are too large, or that the real one lacks, and can choose the wrong order."], "caution": "The crystal's structure or ground state is in some doubt; see the notes after the results.", "structure": {"cell": {"a": 3.095, "c": 9.352}, "sites": [["Ti", "1a", 0, 0, 0], ["Ti", "2g", 0, 0, 0.3422], ["Mo", "2h", 0.5, 0.5, 0.1712], ["Co", "1d", 0.5, 0.5, 0.5]], "relaxed_in": "r²SCAN", "starting_structure": "a calculated one from the Alexandria database"}, "values": {"log_moment_slope_with_log_volume": 3.33, "hydrostatic_bulk_modulus_GPa": 170}, "ground_state": {"method": "r²SCAN", "program": "dft", "energy_above_hull_meV_per_atom": 72, "magnetic_order": "ferrimagnetic", "kind_of_order_is_decided_in_this_method": false}, "notes_on_the_results": {"notes": ["With 2% less and more volume (steps of 0.02 in ln V), and the shape and atoms relaxed, in the same magnetic order, the pressure changes by +3.55 and −3.26 GPa, which is a bulk modulus of 170 GPa. Each 1% of volume changes a by 0.34% and c by 0.33%.", "The integral of the spin density's size, which is 0.39 μB per atom, changes by −6.34% when squeezed and by +6.96% when stretched, so d ln m/d ln V is 3.33. The net moment changes by +0.045 and −0.058 μB per formula unit.", "The remaining notes are on the crystal's structure and ground state.", "The magnetic order is undecided, since the lowest states are too close to rank with confidence."]}, "run_times": {"this_property": ["r²SCAN relaxation in a fixed cell, 7 runs (6 atoms, 968 k-points, spin-polarised): from 10 s to 25 s (both of those: 3 steps) on 16 vCPUs, summing to 1.9 min."]}}